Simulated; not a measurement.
{"formula": "C11H15N5O3S", "space_group": "P2_1", "property": "Bader charges", "method": {"name": "r²SCAN+rVV10, with Bader's analysis of the density", "program": "our DFT code", "known_error": "In our tests on over 100 crystals, our DFT code's and VASP's mean charges of an element differed by 0.01 e in the median, and by about 0.3 e at most, in perchlorates, where our DFT code's match a calculation with all the electrons."}, "notes": ["Sites are numbered by element in the order of the structure's list, and are given only where an element's atoms differ by 0.05 e or more.", "A Bader charge is not an oxidation state: in a salt it's usually smaller, and in an alloy it also counts how the atoms share the space.", "Our own script averages the atoms' charges, and gives any maximum of the density on a bond between two like atoms of a non-metal or metalloid to those atoms.", "The remaining notes are on the crystal's structure and ground state.", "In a crystal of molecules, the gap in r²SCAN+rVV10 was typically 35 to 45% narrower than by G₀W₀ in our tests."], "structure": {"cell": {"a": 9.346, "b": 6.422, "c": 10.345, "beta": 98.33}, "sites": [["C", "2a", 0.0162, 0, 0.1193], ["C", "2a", 0.0356, 0.4268, 0.2944], ["C", "2a", 0.0574, 0.5887, 0.7711], ["C", "2a", 0.0938, 0.8196, 0.7851], ["C", "2a", 0.1012, 0.2632, 0.3942], ["C", "2a", 0.3591, 0.2391, 0.5085], ["C", "2a", 0.383, 0.7421, 0.4415], ["C", "2a", 0.3674, 0.7284, 0.0432], ["C", "2a", 0.466, 0.2419, 0.7149], ["C", "2a", 0.4597, 0.234, 0.3248], ["C", "2a", 0.4932, 0.2339, 0.4621], ["H", "2a", 0.001, 0.5645, 0.3432], ["H", "2a", 0.0629, 0.8477, 0.151], ["H", "2a", 0.0668, 0.4695, 0.9643], ["H", "2a", 0.0835, 0.2987, 0.4939], ["H", "2a", 0.1151, 0.4739, 0.2327], ["H", "2a", 0.11, 0.8709, 0.8869], ["H", "2a", 0.1549, 0.4975, 0.7638], ["H", "2a", 0.1978, 0.1612, 0.1482], ["H", "2a", 0.1713, 0.8029, 0.4001], ["H", "2a", 0.2399, 1.0012, 0.719], ["H", "2a", 0.2331, 0.7706, 0.5653], ["H", "2a", 0.3087, 0.8662, 0.067], ["H", "2a", 0.3172, 0.5874, 0.0741], ["H", "2a", 0.3706, 0.7236, 0.9384], ["H", "2a", 0.4682, 0.7293, 0.7478], ["O", "2a", 0.0323, 0.0703, 0.3554], ["O", "2a", 0.1203, 0.1318, 0.0754], ["O", "2a", 0.2229, 0.8524, 0.7287], ["N", "2a", 0.2566, 0.2456, 0.401], ["N", "2a", 0.2483, 0.7476, 0.4705], ["N", "2a", 0.3186, 0.2407, 0.2891], ["N", "2a", 0.3392, 0.2388, 0.6343], ["N", "2a", 0.4004, 0.746, 0.3152], ["S", "2a", 0.4468, 0.2411, 0.881]], "relaxed_in": "r²SCAN+rVV10", "starting_structure": "a measured one from the Crystallography Open Database"}, "values": {"mean_charges_e": {"C": 0.55, "H": 0.19, "O": -1.15, "N": -1.11, "S": 0.12}, "charges_of_unlike_sites_e": {"C1": 0.54, "C2": -0.01, "C3": 0.44, "C4": 0.51, "C5": 0.87, "C6": 1.03, "C7": 1.18, "C8": -0.14, "C9": 1.03, "C10": 0.57, "C11": 0.0, "H1": 0.03, "H2": 0.01, "H3": 0.05, "H4": 0.08, "H5": 0.07, "H6": 0.07, "H7": 0.06, "H8": 0.61, "H9": 0.46, "H10": 0.6, "H11": 0.51, "H12": 0.09, "H13": 0.06, "H14": 0.07, "H15": 0.12, "O1": -1.1, "O2": -1.19, "O3": -1.17, "N1": -0.89, "N2": -1.31, "N3": -0.77, "N4": -1.3, "N5": -1.29}, "mean_basin_volumes_Å3": {"C": 7.4, "H": 5.4, "O": 15.0, "N": 13.9, "S": 27.7}}, "ground_state": {"method": "r²SCAN+rVV10", "program": "our DFT code", "energy_above_hull_meV_per_atom": 221, "magnetic_order": "none"}, "notes_on_the_results": {"notes": ["The remaining notes are on the crystal's structure and ground state.", "Its volume ends 7% smaller than in the measured structure from which it began. The calculation leaves out thermal and zero-point expansion."]}, "run_times": {"this_property": ["Our DFT code, r²SCAN+rVV10 single point with Bader charges (70 atoms, 72 k-points): 34 s on 16 vCPUs (AMD EPYC)."]}}